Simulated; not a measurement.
{"formula": "LaI2", "space_group": "I4/mmm", "property": "orbital make-up of the electronic states", "method": {"name": "r²SCAN+rVV10, with Löwdin's projections of the states", "program": "our DFT code", "known_error": "In our tests on 61 crystals, our DFT code and VASP agreed within 0.05 eV on a centre and 1 point on a share nine times in ten, but another choice of orbitals often changes a share by 10 to 60% of itself, and typically moves a centre by 0.1 eV, or by 0.3 for an early metal's d and 0.7 for a metal's p."}, "notes": ["Our DFT code projects the states on free atoms' orbitals, made orthogonal by Löwdin's method, and our own script averages over energy, so counts and shares are approximate.", "A shell's centre is the mean energy of the middle 80% of its filled states, over all its element's atoms, and its marks are the means around their 10% and 90% points. Its count includes its share of the bonds, so a formally empty shell has one too.", "Energies are from the Fermi level, and states are counted down to −12 eV, or −17 for La 5d and I 5p. A shell may have gaps between its marks, so its centre is a mean and needn't be a level. Weight in a distant band can pull a mark far out, and the centre too.", "Densities of states are of both spins, and are converged to about 5%, except beside narrow peaks and in dips. Those at the Fermi level are averaged over about 0.1 eV, so beside a steep edge they take in its tail.", "The rest of the states lies in shells that aren't named, such as most elements' outer s, or in no orbital, as between the atoms. Most metals' empty p shells aren't projected on, so their neighbours' counts and shares take in part of that weight.", "The d shell of La is wide enough to take in part of the neighbours' states, so its weight in the filled states and at the Fermi level can be too high.", "The f shell of La is empty in the free atom, so its count is mixed in from other states, and its weight in the filled states and at the Fermi level depends much on the projection.", "These states are calculated without spin–orbit coupling, which would split I 5p.", "The remaining notes are on the crystal's structure and ground state.", "A real form can lie above another if it is made at high pressure or temperature. DFT can also misrank two forms, as r²SCAN puts rutile above anatase, and hcp Co above bcc."], "caution": "The crystal's structure or ground state is in some doubt; see the notes after the results.", "values": {"filled_shells": {"La 5d": {"electrons_per_atom": 2.2, "centre_eV": null, "lower_mark_eV": null, "upper_mark_eV": -0.2}, "La 4f": {"electrons_per_atom": 0.2, "centre_eV": -3.03, "lower_mark_eV": -5.0, "upper_mark_eV": -0.2}, "I 5p": {"electrons_per_atom": 5.2, "centre_eV": -4.3, "lower_mark_eV": -5.6, "upper_mark_eV": -3.2}}, "states_at_the_fermi_level_per_eV_per_atom": 0.38, "mean_states_per_eV_per_atom_in_ranges_from_the_fermi_level": {"−1.5 to 0 eV": 0.22, "−0.3 to 0 eV": 0.5, "0 to 0.3 eV": 0.32, "0 to 1.5 eV": 2.78}, "shares_at_the_fermi_level_percent": {"La 5d": 83, "La 4f": 8, "I 5p": 5, "the rest": 4}, "states_at_the_fermi_level_per_eV_per_atom_of_its_element": {"La 5d": 0.94, "La 4f": 0.089, "I 5p": 0.029}}, "structure": {"cell": {"a": 3.934, "c": 14.016}, "sites": [["La", "2a", 0, 0, 0], ["I", "4e", 0, 0, 0.3648]], "relaxed_in": "r²SCAN+rVV10", "starting_structure": "a measured one from the Crystallography Open Database"}, "ground_state": {"method": "r²SCAN+rVV10", "program": "our DFT code", "energy_above_hull_meV_per_atom": 9, "magnetic_order": "none"}, "notes_on_the_results": {"notes": ["Part of La 5d lies far down, among the s bands, which pull its lower mark down to −9.6 eV, and can pull its centre too, which comes out at −3.03 eV, so neither is given as a value.", "Within 1.5 eV of the Fermi level the density of states, per eV and atom and averaged over about 0.1 eV, is highest (9.46) at +1.30 eV. Unaveraged, it is under 0.002, as in a gap or a very light band, from about −2.77 to −1.32 eV.", "The remaining notes are on the crystal's structure and ground state.", "The crystal lies 9 meV per atom above another structure of this formula, one built by analogy with a form of LaBr₂, in space group P6_3/mmc."]}, "run_times": {"this_property": ["Our DFT code, r²SCAN+rVV10 single point with density of states (3 atoms, 9×9×9 k-mesh, 17×17×17 k-mesh for the density of states): 33 s on 4 vCPUs (AMD EPYC)."]}}